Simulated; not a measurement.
{"formula": "SrPdZn11", "space_group": "C2/m", "property": "electric field gradients and quadrupole couplings", "method": {"name": "r²SCAN", "program": "dft", "known_error": "In our tests on 74 crystals, 83 quadrupole couplings of various elements lay typically 10% from the measured ones, and within 25% four times in five, though small ones can be far off."}, "notes": ["The gradients are for atoms at rest. Vzz is the tensor's principal value of largest size. A coupling is the size of eQVzz/h, for the isotope's tabulated quadrupole moment Q (Stone, IAEA, INDC(NDS)-0833, 2021). A site's number counts its element's sites in the structure's order."], "caution": "Some of these results are doubtful; see the notes after them.", "structure": {"cell": {"a": 5.1, "b": 12.842, "c": 6.816, "beta": 111.48}, "sites": [["Sr", "2a", 0, 0, 0], ["Pd", "2c", 0, 0, 0.5], ["Zn", "2d", 0, 0.5, 0.5], ["Zn", "4e", 0.25, 0.25, 0], ["Zn", "8j", 0.1139, 0.3834, 0.2304], ["Zn", "8j", 0.1689, 0.177, 0.3585]], "relaxed_in": "r²SCAN", "starting_structure": "a calculated one from the Alexandria database"}, "values": {"sites": {"Sr": {"Vzz_1e21_V_per_m2": -2.96, "asymmetry": 0.85, "isotope": "87Sr", "quadrupole_coupling_size_MHz": 21.8, "highest_NQR_line_MHz": 3.41}, "Pd": {"Vzz_1e21_V_per_m2": null}, "Zn1": {"Vzz_1e21_V_per_m2": -4.87, "asymmetry": 0.34, "Vzz_axis": "along a (towards a neighbouring Pd)", "isotope": "67Zn", "quadrupole_coupling_size_MHz": 14.4, "highest_NQR_line_MHz": 4.22}, "Zn2": {"Vzz_1e21_V_per_m2": 0.76, "asymmetry": 0.66, "Vzz_axis": "at 86° to its shortest bond (to Zn)", "isotope": "67Zn", "quadrupole_coupling_size_MHz": 2.25, "highest_NQR_line_MHz": 0.631}, "Zn3": {"Vzz_1e21_V_per_m2": -2.98, "asymmetry": 0.81, "Vzz_axis": "towards a neighbouring Pd", "isotope": "67Zn", "quadrupole_coupling_size_MHz": 8.8, "highest_NQR_line_MHz": 2.4}, "Zn4": {"Vzz_1e21_V_per_m2": 2.82, "asymmetry": 0.6, "Vzz_axis": "at 85° to its shortest bond (to Zn)", "isotope": "67Zn", "quadrupole_coupling_size_MHz": 8.32, "highest_NQR_line_MHz": 2.35}}}, "ground_state": {"method": "r²SCAN", "program": "dft", "energy_above_hull_meV_per_atom": 68, "magnetic_order": "none"}, "notes_on_the_results": {"notes": ["In 10²¹ V/m², Vzz comes out as +0.76 (asymmetry 0.37) at Pd. That isn't given as a value, since it changes much with the k-points.", "At Sr, a coarser mesh of k-points may change the gradient by up to a quarter, or by 0.04 × 10²¹ V/m² where it is small.", "Where the asymmetry is near 1, Vzz's sign and axis say little."]}, "run_times": {"this_property": ["r²SCAN single point with electric field gradients, 2 runs (13 atoms): 19 s (450 k-points) and 29 s (900 k-points) on 16 vCPUs (AMD EPYC)."]}}